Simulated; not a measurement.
{"formula": "Ba4PtAs", "space_group": "I4/mcm", "property": "electric field gradients and quadrupole couplings", "method": {"name": "r²SCAN", "program": "dft", "known_error": "In our tests on 74 crystals, none a known magnet or with a U, 83 quadrupole couplings lay typically 10% from the measured ones, but small ones can be far off, and in four salts with nearly degenerate d orbitals Fe's Mössbauer splittings were mostly 1.6 to 3 times too large."}, "notes": ["The gradients are for atoms at rest. Vzz is the tensor's principal value of largest size. A coupling is the size of eQVzz/h, for the isotope's tabulated quadrupole moment Q (Stone, IAEA, INDC(NDS)-0833, 2021).", "Spin–orbit coupling is left out, which can move the gradients at and beside Pt. In our tests it moved some heavy elements' by next to nothing, and Bi's in Bi₂Se₃ by over half.", "The gradients are those of the magnetic state, whose order, uneven filling of the orbitals or slight distortion can give a site a gradient or an asymmetry that the structure's symmetry forbids. Where it makes a site's atoms differ, the largest is given. An NQR line leaves out the hyperfine field of that order, which would split it.", "The remaining notes are on the crystal's structure and ground state.", "r²SCAN can give a metal moments that are too large, or that the real one lacks, and can choose the wrong order."], "caution": "Some of these results are doubtful; see the notes after them.", "values": {"sites": {"Ba": {"Vzz_1e21_V_per_m2": 4.23, "asymmetry": 0.55, "isotope": "137Ba", "quadrupole_coupling_size_MHz": 24.1, "highest_NQR_line_MHz": 12.7}, "Pt": {"Vzz_1e21_V_per_m2": null}, "As": {"Vzz_1e21_V_per_m2": -0.52, "asymmetry": 0.0, "Vzz_axis": "along c", "isotope": "75As", "quadrupole_coupling_size_MHz": 3.94, "highest_NQR_line_MHz": 1.97}}}, "structure": {"cell": {"a": 7.805, "c": 15.665}, "sites": [["Ba", "16l", 0.2183, 0.7183, 0.1244], ["Pt", "4d", 0, 0.5, 0], ["As", "4a", 0, 0, 0.25]], "relaxed_in": "r²SCAN", "starting_structure": "a calculated one from the Alexandria database"}, "ground_state": {"method": "r²SCAN", "program": "dft", "energy_above_hull_meV_per_atom": 76, "magnetic_order": "ferromagnetic"}, "notes_on_the_results": {"notes": ["In 10²¹ V/m², Vzz comes out as −39.0 (asymmetry 0.69) at Pt. That isn't given as a value, since it's what is left of large parts that cancel, on which our codes have disagreed.", "By Löwdin's projections, As's p orbital along the axis of Vzz holds 1.34 electrons, and the two across it 1.34 each on average. These counts move charge from anions to cations, so they compare only between sites with like neighbours, and to about 0.03 electron. In our tests an imbalance of under 0.2 electron followed the gradient poorly.", "At Ba, a coarser mesh of k-points may change the gradient by up to a quarter, or by 0.04 × 10²¹ V/m² where it is small."]}, "run_times": {"this_property": ["r²SCAN single point with electric field gradients, 2 runs (12 atoms, spin-polarised): 35 s (392 k-points) and 63 s (200 k-points) on 16 vCPUs.", "r²SCAN single point (12 atoms, 200 k-points, spin-polarised): 36 s on 16 vCPUs (AMD EPYC).", "Together these used 36 vCPU-minutes."]}}